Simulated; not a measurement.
{"formula": "Na3Mg2UTe6", "space_group": "C2/m", "property": "relaxed structure and formation energy", "method": {"name": "r²SCAN+rVV10", "program": "dft", "known_error": "On compounds of Pa to Cm in our tests, with or without rVV10, it missed over 50 measured formation enthalpies by 0.07 to 0.08 eV per atom and 147 volumes by 2.2% on average. Its competing phases and elements may have used any of our builds. Put on one zero, their energies agreed within 0.13 meV per atom in nine of ten, but about one magnetic run in fifty ended in another state."}, "notes": ["A learned potential took the relaxation's first steps, and DFT finished it. No distortion of lower symmetry was looked for, except any that an order of spins or orbitals brings, so the crystal may be unstable against one.", "The values with spin–orbit coupling rest on a further run, with no atom moved and the spins started along c. All the others leave it out. With Pa to Cm we haven't tested the coupling's effect on the formation energy against measurement, and it can differ much between functionals and between programs.", "The hull is built from a list of measured and predicted phases of these elements, in the same method. Most of those were relaxed by a learned potential and then loosely by DFT, which in a few left the potential's cell as it was.", "In our tests the cohesive energies of Th to Cm missed by up to 1 eV per atom.", "A label such as Na1 counts that element's sites, in the structure's order.", "The formation energy is relative to bcc Na, hcp Mg, α-U and trigonal Te.", "Our list of phases has no other structure of this formula, so none was compared.", "A partly filled 5f shell has several states in r²SCAN, and a calculation can end in one that is up to 0.1 eV per atom above the lowest, with another gap and another ranking of the magnetic orders.", "The moments on uranium are the spins alone, without the orbital moment, which opposes the spin and is usually as large or larger. The real moments on uranium, and their order, may be quite different, or they may vanish.", "Uranium has no stable isotope, so this crystal is radioactive.", "Its gap is called direct or indirect in the zone of the magnetic cell, which is twice as large as the crystal's primitive cell and folds its bands.", "With moments on an open 5f shell, the gap in r²SCAN+rVV10 was typically one to two thirds of HSE06's in our tests, both without spin–orbit coupling, which may narrow them.", "r²SCAN+rVV10 can choose the wrong magnetic order, or give one to a crystal that really has none."], "values": {"formation_energy_eV_per_atom": -1.041, "energy_above_hull_meV_per_atom": 11, "cohesive_energy_eV_per_atom": 3.38, "band_gap_eV": 0.87, "gap_is_direct": false, "least_direct_gap_eV": 0.91, "density_g_per_cm3": 5.27, "volume_Å3_per_atom": 29.42, "magnetic_order": "antiferromagnetic", "kind_of_order_is_decided_in_this_method": true, "net_moment_μB_per_formula_unit": 0.0, "formation_energy_with_spin_orbit_eV_per_atom": -1.048, "band_gap_with_spin_orbit_eV": 0.81, "dimensions_of_bonding": 3, "is_polar": false, "nearest_neighbours_Å": {"Mg–Te": 2.98, "U–Te": 3.0, "Na–Te": 3.19}, "neighbours": {"Na1": "6 Te (2 at 3.19 and 4 at 3.20 Å) [NaTe₆ octahedron, angles 84 to 96°]", "Na2": "6 Te (4 at 3.19 and 2 at 3.20 Å) [NaTe₆ octahedron, angles 84 to 97°]", "Mg": "6 Te (4 at 2.98 and 2 at 2.99 Å) [MgTe₆ octahedron]", "U": "6 Te at 3.00 Å [UTe₆ octahedron]", "Te1": "2 Mg at 2.98 Å, 1 U at 3.00 Å and 3 Na at 3.19 Å", "Te2": "2 Mg at 2.98 and 2.99 Å, 1 U at 3.00 Å and 3 Na (1 at 3.19 and 2 at 3.20 Å)"}, "lowest_mixture_of_other_formulas": [{"formula": "Na2UTe3", "space_group": "C2/m", "share_of_atoms": 0.5, "formation_energy_eV_per_atom": -1.124, "structure_is_by_analogy": true}, {"formula": "Na2Mg2Te3", "space_group": "C2/c", "share_of_atoms": 0.292, "formation_energy_eV_per_atom": -1.078, "structure_is_by_analogy": true}, {"formula": "MgTe2", "space_group": "Pa-3", "share_of_atoms": 0.125, "formation_energy_eV_per_atom": -0.716, "structure_is_from": "the Materials Project"}, {"formula": "MgTe", "space_group": "P6_3mc", "share_of_atoms": 0.083, "formation_energy_eV_per_atom": -1.029, "structure_is_from": "the Materials Project"}], "energy_above_that_mixture_meV_per_atom": 11}, "structure": {"cell": {"a": 7.417, "b": 12.836, "c": 7.817, "beta": 108.43}, "sites": [["Na", "2a", 0, 0, 0], ["Na", "4g", 0, 0.3355, 0], ["Mg", "4h", 0, 0.1671, 0.5], ["U", "2d", 0, 0.5, 0.5], ["Te", "4i", 0.2402, 0, 0.7257], ["Te", "8j", 0.243, 0.3326, 0.7277]], "relaxed_in": "r²SCAN+rVV10", "before_relaxation": {"source": "a calculated one from the Alexandria database", "space_group": "C2/m", "cell": {"a": 7.469, "b": 12.93, "c": 7.951, "beta": 108.24}, "sites": [["Na", "2a", 0, 0, 0], ["Na", "4g", 0, 0.3352, 0], ["Mg", "4h", 0, 0.1674, 0.5], ["U", "2d", 0, 0.5, 0.5], ["Te", "4i", 0.2399, 0, 0.7224], ["Te", "8j", 0.2415, 0.333, 0.7244]]}}, "notes_on_the_results": {"notes": ["Through its 6 Te, each Na shares edges with 6 Na, 4 Mg and 2 U, and corners with 4 Mg and 2 U. Through its 6 Te, Mg shares edges with 6 Na, 3 Mg and 3 U, and corners with 6 Na. Through its 6 Te, U shares edges with 6 Na and 6 Mg, and corners with 6 Na."]}, "run_times": {"relaxation_and_ground_state": ["The learned potential PET-OMat, first guess at the structure, which DFT may not use (12 atoms): 11 s on 4 vCPUs (AMD EPYC).", "r²SCAN+rVV10 single point, 5 runs (12 atoms): from 21 s (32 k-points, light settings) to 43 s (40 k-points, spin-polarised, light settings) on 4 vCPUs (Intel Xeon), summing to 2.8 min.", "r²SCAN+rVV10 single point, 11 runs (spin-polarised): from 8 s (12 atoms, 42 k-points, light settings) to 83 s (24 atoms, 90 k-points) on 16 vCPUs (Intel Xeon), summing to 4.9 min.", "r²SCAN+rVV10 relaxation (12 atoms, 63 k-points, spin-polarised, 6 steps): 2.4 min on 16 vCPUs (Intel Xeon).", "r²SCAN+rVV10 single point with band energies, 4 runs (24 atoms, spin-polarised): from 53 s (24 k-points, bands at 13 k-points) to 3.7 min (90 k-points, bands at 143 k-points) on 16 vCPUs (Intel Xeon), summing to 8.1 min.", "r²SCAN+rVV10+SOC single point with band energies (24 atoms, 24 k-points, bands at 13 k-points): 2.5 min on 16 vCPUs (Intel Xeon).", "Together these used 5.0 vCPU-hours."]}}